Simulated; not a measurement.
{"formula": "CsVO(PO4)", "space_group": "P2_12_12_1", "property": "Bader charges", "method": {"name": "r²SCAN+U (U = 1 eV on V), with Bader's analysis of the density", "program": "our DFT code", "known_error": "In our tests on over 100 crystals, our DFT code's and VASP's mean charges of an element differed by 0.01 e in the median, and by about 0.3 e at most, in perchlorates, where our DFT code's match a calculation with all the electrons."}, "notes": ["Sites are numbered by element in the order of the structure's list, and are given only where an element's atoms differ by 0.05 e or more.", "A Bader charge is not an oxidation state: in a salt it's usually smaller, and in an alloy it also counts how the atoms share the space.", "Our own script averages the atoms' charges, and gives any maximum of the density on a bond between two like atoms of a non-metal or metalloid to those atoms.", "The remaining notes are on the crystal's structure and ground state.", "r²SCAN+U can choose the wrong magnetic order, or give one to a crystal that really has none.", "A U can give moments to a compound with one d electron that really has none, as it does the metal SrVO₃, and VO₂, whose ions really pair."], "caution": "The crystal's structure or ground state is in some doubt; see the notes after the results.", "structure": {"cell": {"a": 7.391, "b": 7.702, "c": 9.758}, "sites": [["Cs", "4a", 0.1311, 0.1357, 0.336], ["V", "4a", 0.1113, 0.5691, 0.5399], ["P", "4a", 0.1579, 0.3647, 0.8446], ["O", "4a", 0.0129, 0.7529, 0.6586], ["O", "4a", 0.0507, 0.9588, 0.0257], ["O", "4a", 0.1557, 0.5062, 0.9587], ["O", "4a", 0.1739, 0.7409, 0.3934], ["O", "4a", 0.1922, 0.4442, 0.7041]], "relaxed_in": "r²SCAN+U (U = 1 eV on V)", "starting_structure": "a measured one from the Crystallography Open Database"}, "values": {"mean_charges_e": {"Cs": 0.92, "V": 2.12, "P": 3.87, "O": -1.38}, "charges_of_unlike_sites_e": {"O1": -1.51, "O2": -0.91, "O3": -1.47, "O4": -1.49, "O5": -1.52}, "mean_basin_volumes_Å3": {"Cs": 36.3, "V": 8.2, "P": 2.9, "O": 17.6}}, "ground_state": {"method": "r²SCAN+U", "program": "our DFT code", "energy_above_hull_meV_per_atom": 0, "magnetic_order": "ferromagnetic", "kind_of_order_is_decided_in_this_method": false}, "notes_on_the_results": {"notes": ["The basins leave out 3% of the cell, where the density is under 0.001 electrons per bohr³.", "The remaining notes are on the crystal's structure and ground state.", "The magnetic order is undecided, since the lowest states are too close to rank with confidence.", "The gap depends on the order: in r²SCAN+U and on the same k-points, another state, with opposed spins and no net moment, has a gap that is 0.07 eV wider."]}, "run_times": {"this_property": ["Our DFT code, r²SCAN+U single point with Bader charges (32 atoms, 72 k-points, spin-polarised): 96 s on 16 vCPUs (AMD EPYC)."]}}